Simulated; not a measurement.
{"formula": "In2GeS4", "space_group": "C2/m", "property": "orbital make-up of the electronic states", "method": {"name": "r²SCAN, with Löwdin's projections of the states", "program": "our DFT code", "known_error": "In our tests on 61 crystals, our DFT code and VASP agreed within 0.05 eV on a centre and 1 point on a share nine times in ten, but another choice of orbitals often changes a share by 10 to 60% of itself, and typically moves a centre by 0.1 eV, or by 0.3 for an early metal's d and 0.7 for a metal's p."}, "notes": ["Our DFT code projects the states on free atoms' orbitals, made orthogonal by Löwdin's method, and our own script averages over energy, so counts and shares are approximate.", "A shell's centre is the mean energy of the middle 80% of its filled states, over all its element's atoms, and its marks are the means around their 10% and 90% points. Its count includes its share of the bonds, so a formally empty shell has one too.", "Energies are from the valence-band top, and states are counted down to −17 eV. A shell may have gaps between its marks, so its centre is a mean and needn't be a level. Weight in a distant band can pull a mark far out, and the centre too.", "The shares of the highest filled and the lowest empty state are means over any states that are degenerate with them. Those within 0.3 eV can differ, since a flatter band nearby can outweigh that state.", "The rest of the states lies in shells that aren't named, such as most elements' outer s, or in no orbital, as between the atoms.", "These states are calculated without spin–orbit coupling, which would split In 5p."], "caution": "The crystal's structure or ground state is in some doubt; see the notes after the results.", "structure": {"cell": {"a": 13.735, "b": 3.85, "c": 6.51, "beta": 114.57}, "sites": [["In", "4i", 0.2741, 0, 0.2865], ["Ge", "2a", 0, 0, 0], ["S", "4i", 0.1263, 0, 0.4474], ["S", "4i", 0.3612, 0, 0.007]], "relaxed_in": "r²SCAN", "starting_structure": "a calculated one from the Alexandria database"}, "values": {"filled_shells": {"In 5s": {"electrons_per_atom": 0.9, "centre_eV": -6.51, "lower_mark_eV": -13.2, "upper_mark_eV": -3.7}, "In 5p": {"electrons_per_atom": 1.5, "centre_eV": null, "lower_mark_eV": null, "upper_mark_eV": -2.2}, "Ge 4s": {"electrons_per_atom": 1.9, "centre_eV": -6.56, "lower_mark_eV": -10.4, "upper_mark_eV": -0.7}, "Ge 4p": {"electrons_per_atom": 1.7, "centre_eV": null, "lower_mark_eV": null, "upper_mark_eV": -2.1}, "S 3p": {"electrons_per_atom": 4.6, "centre_eV": -2.99, "lower_mark_eV": -6.0, "upper_mark_eV": -1.2}}, "shares_within_0.3_eV_of_the_valence_band_top_percent": {"S 3p": 71, "Ge 4s": 22, "Ge 4p": 1, "In 5p": 1, "In 5s": 1, "the rest": 4}, "shares_within_0.3_eV_of_the_conduction_band_bottom_percent": {"In 5s": 38, "S 3p": 25, "Ge 4p": 23, "In 5p": 3, "the rest": 10}, "shares_of_the_highest_filled_state_percent": {"S 3p": 75, "Ge 4s": 22, "In 5s": 1, "the rest": 2}, "shares_of_the_lowest_empty_state_percent": {"In 5s": 41, "Ge 4p": 27, "S 3p": 17, "In 5p": 5, "the rest": 10}}, "ground_state": {"method": "r²SCAN", "program": "our DFT code", "energy_above_hull_meV_per_atom": 80, "magnetic_order": "none"}, "notes_on_the_results": {"notes": ["Part of In 5p lies far down, among the s bands, which pull its lower mark down to −13.6 eV, and can pull its centre too, which comes out at −6.78 eV, so neither is given as a value.", "Part of Ge 4p lies far down, among the s bands, which pull its lower mark down to −12.9 eV, and can pull its centre too, which comes out at −4.89 eV, so neither is given as a value.", "The remaining notes are on the crystal's structure and ground state.", "Another structure of this formula, one built by analogy with a form of PbIn₂S₄, in space group Pnma, lies 38 meV per atom below the crystal.", "At its size, the gap in r²SCAN is typically 20 to 40% too narrow, by our tests, and can be under half the real one."]}, "run_times": {"this_property": ["Our DFT code, r²SCAN single point with density of states (7 atoms, 320 k-points, 2,250-point k-mesh for the density of states): 19 s on 16 vCPUs (AMD EPYC)."]}}